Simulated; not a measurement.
{"formula": "LiGe", "space_group": "I4_1/a", "property": "Seebeck coefficient against doping and temperature", "of": {"carriers": "holes"}, "method": {"name": "Boltzmann equation at a constant relaxation time, on HSE06's bands with spin–orbit coupling, as our own script fitted them to its levels and r²SCAN's", "program": "The DFT code and BoltzTraP2 26.3.1", "known_error": "In our tests on five undoped semimetals at 300 K, it had the wrong sign in two, and missed the measured coefficients by 8 to 79 μV/K, while it gave another, Fe₂VAl, a false gap of about 1 eV. In later tests with the DFT code on ScAs and WSi₂, whose bands overlap by over 1 eV, it had the right signs, and missed their small coefficients by up to 7 μV/K. Our only test on a doped crystal whose bands overlap by over 0.1 eV in r²SCAN was Cu₃SbSe₄, which is really a semiconductor, and there it missed measured coefficients by up to 370 μV/K."}, "notes": ["BoltzTraP2 interpolated the bands from 694 k-points that symmetry leaves distinct, and misses further points near the edges by about 4 meV.", "Each mass is that of one parabolic band with as many holes and the same conductivity or Seebeck coefficient. Those are of the holes alone, and count the undoped crystal's own among them.", "The values without an axis are for grains of all orientations side by side.", "While one sign of carrier conducts, the coefficient depends on how the relaxation time changes with energy, and not on its length. The second set of values has scattering in proportion to the density of states, which in doped crystals missed measurements by more, nearly always falling short, and sometimes had the wrong sign. Among undoped semimetals it had the measured sign in CoSi, NbP, NbAs, TaAs and ScAs, but on r²SCAN's bands not in Fe₂VAl.", "Doping only moves the Fermi level in the static crystal's bands, which is crude at 10²¹ per cm³. Phonon drag and polarons are left out, and whether the crystal can be so doped or so heated isn't calculated."], "caution": "Some of these results are doubtful; see the notes after them.", "structure": {"origin_choice": 2, "cell": {"a": 9.741, "c": 5.757}, "sites": [["Li", "16f", 0.0796, 0.115, 0.428], ["Ge", "16f", 0.1072, 0.0516, 0.891]], "relaxed_in": "r²SCAN", "starting_structure": "a measured one from the Crystallography Open Database"}, "values": {"net_doping_per_cm3": [1e+18, 1e+19, 1e+20, 1e+21], "seebeck_coefficient_microvolt_per_K": {"300 K": [-6, -4, 15, 24], "600 K": [-6, -3, 23, 48], "900 K": [0, 2, 26, 70]}, "seebeck_coefficient_with_scattering_by_density_of_states_microvolt_per_K": {"300 K": [24, 26, 37, -1], "600 K": [47, 48, 49, -3], "900 K": [50, 50, 49, 2]}, "seebeck_coefficient_by_axis_microvolt_per_K": {"a": {"300 K": [-9, -7, 11, 23], "600 K": [-7, -5, 20, 48], "900 K": [0, 2, 25, 70]}, "c": {"300 K": [2, 4, 23, 25], "600 K": [-2, 1, 31, 50], "900 K": [-2, 1, 28, 69]}}, "conductivity_over_relaxation_time_1e18_per_ohm_m_s": {"300 K": [20, 20, 20, 83], "600 K": [24, 24, 25, 81], "900 K": [30, 30, 31, 79]}, "conductivity_over_relaxation_time_by_axis_1e18_per_ohm_m_s": {"a": {"300 K": [21, 21, 21, 83], "600 K": [25, 25, 26, 81], "900 K": [31, 31, 32, 79]}, "c": {"300 K": [17, 17, 19, 83], "600 K": [22, 22, 23, 81], "900 K": [29, 29, 30, 78]}}, "undoped_seebeck_coefficient_microvolt_per_K": {"300 K": -6, "600 K": -6, "900 K": -1}, "undoped_seebeck_coefficient_with_scattering_by_density_of_states_microvolt_per_K": {"300 K": 24, "600 K": 47, "900 K": 50}, "undoped_seebeck_coefficient_by_axis_microvolt_per_K": {"a": {"300 K": -9, "600 K": -8, "900 K": 0}, "c": {"300 K": 2, "600 K": -2, "900 K": -2}}, "undoped_conductivity_over_relaxation_time_1e18_per_ohm_m_s": {"300 K": 20, "600 K": 24, "900 K": 30}, "undoped_conductivity_over_relaxation_time_by_axis_1e18_per_ohm_m_s": {"a": {"300 K": 21, "600 K": 25, "900 K": 31}, "c": {"300 K": 17, "600 K": 22, "900 K": 29}}, "undoped_carriers_of_each_sign_per_cm3": {"300 K": 9.7e+19, "600 K": 1.3e+20, "900 K": 1.8e+20}, "fermi_level_below_the_valence_band_top_eV": {"300 K": [0.29, 0.29, 0.33, 0.68], "600 K": [0.3, 0.3, 0.34, 0.66], "900 K": [0.32, 0.32, 0.35, 0.64]}, "conductivity_mass_in_electron_masses": {"300 K": [0.24, 0.24, 0.25, 0.34], "600 K": [0.25, 0.25, 0.26, 0.35], "900 K": [0.27, 0.27, 0.28, 0.36]}, "seebeck_mass_in_electron_masses": {"300 K": [0.46, 0.47, 0.5, 0.79], "600 K": [0.5, 0.5, 0.53, 0.81], "900 K": [0.55, 0.56, 0.58, 0.83]}, "highest_power_factor_over_relaxation_time_1e10_W_per_m_K2_s": {"300 K": 4.7, "600 K": 19, "900 K": 38}, "doping_at_that_power_factor_per_cm3": {"300 K": 1e+21, "600 K": 1e+21, "900 K": 1e+21}, "seebeck_coefficient_at_that_power_factor_microvolt_per_K": {"300 K": 24, "600 K": 48, "900 K": 70}, "overlap_of_these_bands_eV": 0.38}, "ground_state": {"method": "r²SCAN", "program": "dft", "energy_above_hull_meV_per_atom": 0, "magnetic_order": "none"}, "notes_on_the_results": {"notes": ["The bands are r²SCAN's, corrected by a fit to HSE06's own levels at 36 k-points. Near the edges the fit misses a point that is left out of it by about 7 meV, on average.", "The bands have an overlap of 0.38 eV, against an overlap of 0.43 eV in r²SCAN with spin–orbit coupling. A narrow gap or an overlap can change much with the method, and these results with it. HSE06 was made self-consistent on a thin k-mesh, which can widen a narrow gap by about 0.05 eV.", "Within 0.3 eV of their top, the valence bands have maxima at Γ (one valley).", "If the real crystal has a gap, even HSE06 may leave it too narrow or closed, since the structure was relaxed without one, which can move the bonds that set it.", "The undoped crystal's own electrons and holes change the coefficient by 10 μV/K or more up to 10²⁰ per cm³ at 300 K, up to 10²⁰ at 600 K and up to 10²⁰ at 900 K, and the second set's often at heavier doping and lower temperature too. Those values, of which some even have their sign reversed, hang on the overlap, and on giving electrons and holes the same relaxation time.", "The undoped values hang on the overlap, and the coefficient above all on the assumption that electrons and holes have the same relaxation time. At 300, 600 and 900 K the two sets disagree even in its sign, so the bands alone don't settle it.", "The highest power factor is sought among the dopings of 10¹⁷ to 10²¹ per cm³ that give the coefficient the carriers' own sign, and leave the Fermi level within 0.5 eV of the overlap. At 300, 600 and 900 K it is still rising at one of those limits. At 300, 600 and 900 K its coefficient is under 100 μV/K in size, so the carriers' own conduction of heat would leave a poor thermoelectric."]}, "run_times": {"this_property": ["r²SCAN+SOC single point with band energies, 12 runs (16 atoms, 180 k-points): from 13 s (bands at 6 k-points) to 47 s (bands at 87 k-points) on 16 vCPUs (AMD EPYC), summing to 6.7 min.", "Gaussian-process model of a hybrid's correction to the bands, 3 runs: 1 to 2 s each on 4 vCPUs, summing to 5 s.", "HSE06+SOC single point with band energies, 3 runs (16 atoms, 3×3×3 k-mesh, light settings): from 77 s (bands at 12 k-points) to 84 s (bands at 9 k-points) on 32 vCPUs (AMD EPYC), summing to 4.0 min.", "BoltzTraP2, band interpolation and Boltzmann transport (16 atoms, 8 bands, 694 irreducible k-points): 14 s on 4 vCPUs (Intel Xeon).", "BoltzTraP2, band interpolation and search for valleys (16 atoms, 8 bands, 694 irreducible k-points): 12 s on 4 vCPUs (Intel Xeon).", "Together these used 4.0 vCPU-hours."]}}